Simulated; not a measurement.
{"fragment": "Al(acac)I2", "formula": "AlC5H7O2I2", "abbreviations": {"acac": "acetylacetonate, C5H7O2"}, "face": "Ni₂Al₃(10-11)", "about": "Part of a network of reactions for the thermal atomic layer deposition of Ni2Al3 on itself. The slab was cut from the crystal at rev-vdW-DF2's lattice (a = 4.023, c = 4.895 Å), and is 8.5 Å thick, with its lowest 56% of atoms held and Al outermost. In rev-vdW-DF2 it had the lowest surface energy of 27 endings of 9 low-index faces that aren't polar, each in its smallest cell, at chemical potentials midway between those of the film's equilibria with its two neighbouring solids. In rev-vdW-DF2's tests of this slab with Cl, CO and an adatom, a finer k-mesh than the energies' moved an energy of adsorption by up to 0.01 eV (0.9%), a wider cell (where the site was the same) by 0.01 eV (0.9%), and more held layers by 0.04 eV (2.9%), where the percentages are of those energies' mean size.", "method": "Plane-wave PAW DFT. rev-vdW-DF2 made the structures and vibrations, from starts that learned potentials proposed, and r²SCAN+rVV10, optB88-vdW and RPBE are single points on those structures. optB88-vdW is close kin to rev-vdW-DF2, so their agreement shows little, and RPBE has no dispersion, so it binds large fragments too weakly. A star marks what is adsorbed. Each fragment is alone in its cell on a clean face, where a film that grows is crowded and rough. Energies are electronic, with no zero-point energy unless they say so. The slab is Al96Ni48, with its lowest 80 atoms held, in a cell of 1.93 nm² by 27.5 Å, with a dipole correction. Its k-mesh is 2×2 shifted for structures and 3×3 for energies, which are extrapolated from a Gaussian smearing of 0.2 eV. Each energy had a search for lower electronic states. rev-vdW-DF2's also tested for a magnet, and the other methods have spin only where it found one. Free molecules and solids were relaxed in rev-vdW-DF2 too, in cells and meshes of their own, and each method has one cutoff for them and the slab. Atoms count as bonded within 1.22 times the sum of their covalent radii plus 0.1 Å, and hollows of different stacking aren't told apart. Wavenumbers are with the slab held still, so by the reduced mass the stretch of a bond to one of its atoms is too low, by up to about half where that atom is much the lighter.", "search": "The learned potential PET-MAD relaxed 112 starts, which were made by docking it at random sites. It then tried 96 changes to the lowest. Another learned potential relaxed 144 more starts. DFT relaxed 4 of the proposed structures.", "known_errors": ["Against 9 binding energies of H, O and small molecules on Ru, Rh and Ir, derived from measurements, the mean absolute error was 0.33 eV (29% of the mean size) in rev-vdW-DF2, 0.49 (43%) in r²SCAN+rVV10, 0.33 (29%) in optB88-vdW and 0.29 (25%) in RPBE. In rev-vdW-DF2, all of them were too strong. RPBE's error is mostly that of NH₃ and two alkanes, which it binds too weakly or not at all. In rev-vdW-DF2, 7 differences between them of over 0.2 eV (0.61 on average) were 25% off, and 100% had the right sign. So rev-vdW-DF2 missed our pass mark (0.2 eV and 25%, with differences under 50% off and 85% right in sign). Trends between faces are barely tested. No measured case had a halogen, a precursor or a large ligand, or was on Mo or a compound.", "In all 26 whole reactions that were checked against tabulated enthalpies (of metal halides, carbonyls and RuO₄), all four methods put the way from the gaseous precursor to the film too far uphill, by a mean 1.6 to 1.9 eV a molecule (47% to 57% of the mean size). Their spread doesn't show this error, and how it's shared among the steps is unknown.", "A random 75 early fragments were searched again, about three times as hard and from another seed. In rev-vdW-DF2 that found a state over 0.1 eV lower (3% of a mean formation energy) in 6 of them, by at most 0.8 eV. The larger ones among them had had about 50 to 65 starts on PET-MAD, where later ones have 112."], "first_starts_that_became_something_else_on_PET-MAD": {"Al(acac)I* + I*": 53, "Al(acac)* + 2 I*": 5}, "adsorption_energy_eV": {"reaction": "Al(acac)I2(g) → Al(acac)I2*", "rev-vdW-DF2": -2.9, "r²SCAN+rVV10": -3.1, "optB88-vdW": -3.02, "RPBE": -0.91, "range": "2.19 eV, 88% of their mean size (0.20 eV without RPBE)", "signs": "agree"}, "formation_energy_eV": {"reaction": "Al(solid) + 5 CH4(g) + 2 H2O(g) + 2 HI(g) → Al(acac)I2* + 9.5 H2(g)", "rev-vdW-DF2": -1.49, "r²SCAN+rVV10": -1.23, "optB88-vdW": -2.01, "RPBE": 1.61, "range": "3.62 eV, 228% of their mean size (0.78 eV without RPBE)", "signs": "differ, but only by RPBE's"}, "desorption": {"about": "Whole, by detailed balance with an ideal gas, assuming that every collision sticks with no barrier, on 15 sites a nm². It may react sooner. The adsorbate's atoms vibrate harmonically on a rigid slab, with imaginary modes and those under 50 cm⁻¹ raised to that, which understates the entropy of what is loosely bound.", "°C": [200, 300, 400], "rev-vdW-DF2_zero_point_change_on_adsorbing_eV": -0.05, "free_energy_of_adsorption_at_10_Pa_eV": {"rev-vdW-DF2": [-1.34, -1.01, -0.68], "r²SCAN+rVV10": [-1.54, -1.21, -0.89], "optB88-vdW": [-1.46, -1.14, -0.81], "RPBE": [0.65, 0.98, 1.31]}, "log10_rate_constant_per_s": {"rev-vdW-DF2": [-10.6, -5.3, -1.6], "r²SCAN+rVV10": [-12.8, -7.1, -3.1], "optB88-vdW": [-12.0, -6.4, -2.5], "RPBE": [10.6, 12.2, 13.3], "range": [23.4, 19.3, 16.4], "range_without_RPBE": [2.2, 1.8, 1.5]}}, "in_rev-vdW-DF2": {"bonded": "C to 1 Al (×2); O to 1 Al (×2); I to 1 Al", "bonds_to_the_slab_Å": {"C6–Al(s)": [2.21], "O7–Al(s)": [1.92], "C10–Al(s)": [2.36], "O15–Al(s)": [1.95], "I17–Al(s)": [2.94]}, "own_bonds_Å": {"C2–C6": 1.51, "Al1–O7": 1.82, "C6–O7": 1.49, "C6–C8": 1.44, "C8–C10": 1.41, "C10–C11": 1.51, "Al1–O15": 1.81, "C10–O15": 1.46, "Al1–I16": 2.51, "Al1–I17": 2.58}, "bader_charge_e": -1.89, "bader_charges_e": {"Al1": 2.32, "C2": 0.03, "C6": -0.06, "O7": -1.42, "C8": -0.11, "C10": 0.07, "C11": 0.04, "O15": -1.42, "I16": -0.7, "I17": -0.74}, "work_function_eV": {"clean": 3.88, "with_it": 3.87}, "largest_move_of_a_slab_atom_Å": 0.27, "wavenumbers_cm-1": "26 29 35 68 73 80 101 118 153 166 197 212 230 239 252 268 327 348 360 377 401 455 528 569 630 692 713 767 818 922 988 1000 1010 1028 1111 1209 1244 1347 1351 1404 1410 1426 1440 1471 2910 2911 2964 2971 2997 3007 3062", "structure_Å": "Al1 0.00 0.00 2.96; C2 -2.02 -3.04 2.95; H3 -1.49 -3.89 2.49; H4 -3.09 -3.30 3.01; H5 -1.63 -2.90 3.97; C6 -1.84 -1.79 2.11; O7 -0.39 -1.48 1.97; C8 -2.64 -0.64 2.43; H9 -3.63 -0.88 2.84; C10 -2.42 0.72 2.16; C11 -3.17 1.76 2.95; H12 -3.05 2.76 2.50; H13 -4.24 1.52 2.99; H14 -2.78 1.81 3.98; O15 -1.02 1.10 1.96; I16 -0.60 -0.28 5.39; I17 2.28 1.21 2.94; Al(s) -2.70 -2.13 0.10; Al(s) 0.15 -1.66 0.14; Al(s) -3.30 0.53 -0.02; Al(s) -0.70 1.32 0.04; Al(s) 2.51 1.56 0.04"}, "doubts": ["Some of these results are doubtful; see the notes after them."], "notes_on_the_results": {"doubts": ["In DFT 1 of its 4 starts didn't stay whole, and the lowest of those became Al(acac)I* + I*, so this minimum may be a high and short-lived one, whose energy is no guide to how strongly the face binds it."]}, "run_times": ["a search for a fragment's poses with the learned potential PET-MAD (161 atoms): 1,442 s on 16 vCPUs (Intel Xeon).", "relaxations with a learned potential, and not DFT (161 atoms): 22 s on one shared H100.", "rev-vdW-DF2 relaxation of a slab, 5 runs (144 to 161 atoms): 128 to 834 s each on 16 vCPUs (AMD EPYC, Intel Xeon).", "rev-vdW-DF2 single point on a slab, with a search for lower electronic states, 2 runs (144 atoms): 99 to 707 s each on 16 vCPUs (AMD EPYC, Intel Xeon).", "r²SCAN+rVV10 single point on a slab, with a search for lower electronic states, 2 runs (144 to 161 atoms): 380 to 536 s each on 16 vCPUs (Intel Xeon).", "optB88-vdW single point on a slab, with a search for lower electronic states, 2 runs (144 to 161 atoms): 102 to 209 s each on 16 vCPUs (AMD EPYC, Intel Xeon).", "RPBE single point on a slab, with a search for lower electronic states, 2 runs (144 to 161 atoms): 76 to 120 s each on 16 vCPUs (AMD EPYC).", "a run of the DFT code that needed more memory (161 atoms): 466 s on 16 vCPUs (AMD EPYC).", "rev-vdW-DF2 single point on a slab, with a search for lower electronic states (161 atoms): 319 s on 32 vCPUs (AMD EPYC).", "rev-vdW-DF2 force constants of an adsorbate by finite differences in the DFT code, 3 runs (161 atoms): 1,583 to 2,844 s each on 16 vCPUs (Intel Xeon)."]}